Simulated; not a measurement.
{"formula": "LiNiNpS3", "space_group": "P2_1/m", "property": "electric field gradients and quadrupole couplings", "method": {"name": "r²SCAN", "program": "our DFT code", "known_error": "In our tests on 74 crystals, none a known magnet or with a U, 83 quadrupole couplings lay typically 10% from the measured ones, but small ones can be far off, and in four salts with nearly degenerate d orbitals Fe's Mössbauer splittings were mostly 1.6 to 3 times too large."}, "notes": ["The gradients are for atoms at rest. Vzz is the tensor's principal value of largest size. A coupling is the size of eQVzz/h, for the isotope's tabulated quadrupole moment Q (Stone, IAEA, INDC(NDS)-0833, 2021). A site's number counts its element's sites in the structure's order.", "Spin–orbit coupling is left out, which can move the gradients at and beside Np. In our tests it moved some heavy elements' by next to nothing, and Bi's in Bi₂Se₃ by over half.", "The gradient at Ni is less sure than the known error says. In our repeats of gradients over 0.3 × 10²¹ V/m² that passed our other checks, our DFT code's and VASP's sizes differed by over a quarter at 17 of 48 sites of Ni and 12 of 44 of Ir, against 4% of all others.", "The gradients are those of the magnetic state, whose order, uneven filling of the orbitals or slight distortion can give a site a gradient or an asymmetry that the structure's symmetry forbids. Where it makes a site's atoms differ, the largest is given. An NQR line leaves out the hyperfine field of that order, which would split it.", "The remaining notes are on the crystal's structure and ground state.", "A partly filled 5f shell has several states in r²SCAN, and a calculation can end in one that is up to 0.1 eV per atom above the lowest, with another gap and another ranking of the magnetic orders.", "The ground state's moments on neptunium are the spins alone, without the orbital moments that spin–orbit coupling brings. The real moments on neptunium, and their order, may be quite different, or they may vanish.", "r²SCAN puts the filled 5f levels of neptunium too high and the empty ones too low, which can close a gap.", "Without a U, r²SCAN can turn an insulating sulfide or selenide with moments into a metal, as r²SCAN did GaV₄S₈ in our tests, though most such metals had no gap in HSE06 either.", "r²SCAN can give a metal moments that are too large, or that the real one lacks, and can choose the wrong order."], "caution": "Some of these results are doubtful; see the notes after them.", "values": {"sites": {"Li": {"Vzz_1e21_V_per_m2": 0.1, "asymmetry": 0.28, "Vzz_axis": "towards a neighbouring S", "isotope": "7Li", "quadrupole_coupling_size_MHz": 0.093, "highest_NQR_line_MHz": 0.047}, "Ni": {"Vzz_1e21_V_per_m2": 3.68, "asymmetry": 0.84, "isotope": "61Ni", "quadrupole_coupling_size_MHz": 14.4, "highest_NQR_line_MHz": 8.02}, "Np": {"Vzz_1e21_V_per_m2": null}, "S1": {"Vzz_1e21_V_per_m2": 5.27, "asymmetry": 0.01, "isotope": "33S", "quadrupole_coupling_size_MHz": 8.84, "highest_NQR_line_MHz": 4.42}, "S2": {"Vzz_1e21_V_per_m2": -0.62, "asymmetry": 0.33, "isotope": "33S", "quadrupole_coupling_size_MHz": 1.05, "highest_NQR_line_MHz": 0.532}, "S3": {"Vzz_1e21_V_per_m2": -4.92, "asymmetry": 0.72, "isotope": "33S", "quadrupole_coupling_size_MHz": 8.26, "highest_NQR_line_MHz": 4.47}}}, "structure": {"cell": {"a": 7.531, "b": 3.851, "c": 9.026, "beta": 100.31}, "sites": [["Li", "2e", 0.1577, 0.25, 0.1347], ["Ni", "2e", 0.0798, 0.25, 0.5841], ["Np", "2e", 0.6666, 0.25, 0.1736], ["S", "2e", 0.0788, 0.25, 0.8384], ["S", "2e", 0.6024, 0.25, 0.8578], ["S", "2e", 0.7864, 0.25, 0.4705]], "relaxed_in": "r²SCAN", "starting_structure": "a calculated one from the Alexandria database"}, "ground_state": {"method": "r²SCAN", "program": "our DFT code", "energy_above_hull_meV_per_atom": 68, "magnetic_order": "antiferromagnetic", "kind_of_order_is_decided_in_this_method": false}, "notes_on_the_results": {"notes": ["In 10²¹ V/m², Vzz comes out as +14.2 (asymmetry 0.73) at Np. That isn't given as a value, since the f shell may be partly filled, and this calculation can't be relied on for which of its orbitals are filled.", "At Ni, S1, S2 and S3, a coarser mesh of k-points may change the gradient by up to a quarter, or by 0.04 × 10²¹ V/m² where it is small.", "Where the asymmetry is near 1, Vzz's sign and axis say little.", "The remaining notes are on the crystal's structure and ground state.", "The magnetic order is undecided, since the lowest states are too close to rank with confidence."]}, "run_times": {"this_property": ["Our DFT code, r²SCAN single point with electric field gradients, with its SCF unconverged (24 atoms, 360 k-points, spin-polarised): 12 min on 16 vCPUs (Intel Xeon).", "Our DFT code, r²SCAN single point with electric field gradients (24 atoms, 360 k-points, spin-polarised): 17 min on 32 vCPUs (Intel Xeon).", "Our DFT code, r²SCAN single point with electric field gradients (24 atoms, 180 k-points, spin-polarised): 20 min on 16 vCPUs (Intel Xeon).", "Together these used 18 vCPU-hours."]}}